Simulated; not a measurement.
{"formula": "C3BiH9", "space_group": "P-1", "property": "band gap under pressure", "method": {"name": "r²SCAN+rVV10, from cells of slightly less and more volume with the shape and atoms relaxed, at 0 K", "program": "dft", "known_error": "In our tests of r²SCAN on nine mostly stiff crystals without moments, the gap's dE/d ln V was on average 1.0 eV from the measured one and its dE/dP 7 meV per GPa, though a soft crystal's error per GPa can be many times that."}, "notes": ["Its molecules, chains or layers are only weakly bound to one another, so the modulus, and any slope per GPa, is rough.", "The slopes leave out spin–orbit coupling, which can change them.", "The remaining notes are on the crystal's structure and ground state.", "In a crystal of molecules, the gap in r²SCAN+rVV10 was typically 35 to 45% narrower than by G₀W₀ in our tests.", "With spin–orbit coupling a gap in r²SCAN+rVV10 is usually too narrow, so it needn't be nearer the real one than the gap without."], "caution": "Some of these results are doubtful; see the notes after them.", "values": {"gap_slope_with_pressure_meV_per_GPa": -146, "gap_slope_with_log_volume_eV": 1.19, "least_direct_gap_slope_with_log_volume_eV": 0.87, "hydrostatic_bulk_modulus_GPa": 8.1}, "structure": {"cell": {"a": 6.01, "b": 6.382, "c": 8.628, "alpha": 101.54, "beta": 96.89, "gamma": 120.5}, "sites": [["C", "2i", 0.0223, 0.3659, 0.1684], ["C", "2i", 0.164, 0.2414, 0.7131], ["C", "2i", 0.4381, 0.7762, 0.6228], ["Bi", "2i", 0.3739, 0.6608, 0.8536], ["H", "2i", -0.0303, 0.8005, 0.402], ["H", "2i", -0.0695, 0.6777, 0.7212], ["H", "2i", 0.0061, 0.2301, 0.0612], ["H", "2i", 0.1779, 0.56, 0.1759], ["H", "2i", 0.0494, 0.128, 0.7868], ["H", "2i", 0.3125, 0.1984, 0.6888], ["H", "2i", 0.2444, 0.6742, 0.5334], ["H", "2i", 0.5302, 0.9813, 0.6496], ["H", "2i", 0.4306, 0.275, 0.4255]], "relaxed_in": "r²SCAN+rVV10", "starting_structure": "a measured one from the Crystallography Open Database"}, "ground_state": {"method": "r²SCAN+rVV10", "program": "dft", "energy_above_hull_meV_per_atom": 170, "band_gap_eV": 3.97, "band_gap_with_spin_orbit_eV": 3.83, "magnetic_order": "none"}, "notes_on_the_results": {"notes": ["With 2% less and more volume (steps of 0.02 in ln V), and the shape and atoms relaxed, the pressure changes by +0.17 and −0.15 GPa, which is a bulk modulus of 8.1 GPa. Each 1% of volume changes a by 0.29%, b by 0.27% and c by 0.40%, and the angles too.", "The r²SCAN+rVV10 gap changes by −24 meV when squeezed and by +23 meV when stretched, so dE/d ln V is 1.19 eV and dE/dP is −145.5 meV per GPa.", "The least direct gap changes by −17 meV when squeezed and by +18 meV when stretched, so its dE/d ln V is 0.87 eV and its dE/dP is −106.9 meV per GPa.", "A slope of under 1 eV in the volume is within the method's error, so even its sign is unsure.", "The remaining notes are on the crystal's structure and ground state.", "Its volume ends 8% smaller than in the measured structure from which it began. The calculation leaves out thermal and zero-point expansion."]}, "run_times": {"this_property": ["r²SCAN+rVV10 relaxation in a fixed cell, 11 runs (26 atoms, 144 k-points): from 8 s (3 steps) to 72 s (7 steps) on 16 vCPUs, summing to 5.5 min.", "r²SCAN+rVV10 single point with band energies, 3 runs (26 atoms, 40 k-points, bands at 97 k-points): 6 to 16 s each on 16 vCPUs (Intel Xeon), summing to 30 s.", "Together these used 96 vCPU-minutes."]}}